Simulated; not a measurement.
{"formula": "LaAgAs2", "space_group": "Pbcm", "property": "surface energy and work function", "of": {"face": "(1 0 0)", "termination": "LaAs, with Ag at 1.28 Å beneath it as cut"}, "method": {"name": "r²SCAN on a slab", "program": "dft", "known_error": "In our r²SCAN tests, work functions were 0.2 eV too low on average and up to 0.7 (37 faces of 16 crystals), and five elements' mean surface energies within 21% of measurement; compounds' are untested."}, "notes": ["The surface stress is rough: in our test on one face of a metal, it went from 0.8 to 1.9 N/m with the mesh and the thickness.", "The cut parts a slightly buckled plane of atoms, and a face that ends in the whole plane can have very different values.", "The cut breaks 12.7 La–As (3.08 to 3.29 Å), 6.4 Ag–As (2.77 Å), 6.4 La–Ag (3.57 Å) and 3.2 Ag–Ag (2.91 Å) bonds per nm², for the two new faces together.", "The slab is bare and stoichiometric. A learned potential (PET-OMat) chose its cut and starting positions, from which r²SCAN relaxed it. A reconstruction may have been missed, and no other thickness was tried."], "caution": "Some of these results are doubtful; see the notes after them.", "values": {"surface_energy_J_per_m2": 0.85, "work_function_eV": null, "tensile_surface_stress_averaged_over_directions_N_per_m": 0.3, "outer_atoms_move_out_from_slab_middle_A": {"As": -0.14, "La": -0.35}}, "structure": {"cell": {"a": 5.866, "b": 21.521, "c": 5.836}, "sites": [["La", "4d", 0.013, 0.114, 0.25], ["La", "4d", 0.4854, 0.8804, 0.25], ["Ag", "4c", 0.2634, 0.25, 0], ["Ag", "4c", 0.7672, 0.25, 0], ["As", "4d", 0.0148, 0.3362, 0.25], ["As", "4d", 0.4856, 0.6649, 0.25], ["As", "8e", 0.2871, 0.0015, 0.5353]], "relaxed_in": "r²SCAN", "starting_structure": "a calculated one from the Materials Project", "slab": {"atoms": 64, "thickness_A": 11.7, "surface_cell": {"a": 5.84, "b": 21.52, "gamma": 90.0}}}, "ground_state": {"method": "r²SCAN", "program": "dft", "energy_above_hull_meV_per_atom": 0, "magnetic_order": "none"}, "notes_on_the_results": {"notes": ["The crystal has next to no gap, but the slab has one of 0.25 eV, and its Fermi level is taken at the middle of that. So its levels are unreliable, and aren't given as values.", "Another cut of this face gives 0.88 J/m²."]}, "run_times": {"this_property": ["The learned potential PET-OMat, first guess at the structure, which DFT may not use (32 atoms): 7 s on 4 vCPUs (AMD EPYC).", "The learned potential PET-OMat, screening and relaxations of candidate slabs, 3 runs (at most 112 atoms): from 55 s (1 face) to 3.7 min (12 faces) on 16 vCPUs, summing to 6.2 min.", "r²SCAN relaxation in a fixed cell, 6 runs (cell with vacuum): from 1.9 min (64 atoms, 14 k-points, 5 steps) to 5.6 min (64 atoms, 25 k-points, 7 steps) on 16 vCPUs, summing to 17 min.", "r²SCAN single point, 10 runs: from 1.7 min (32 atoms, 360 k-points) to 5.6 min (64 atoms, 49 k-points, cell with vacuum) on 16 vCPUs, summing to 28 min.", "r²SCAN single point with band energies, 3 runs (64 atoms, 30 k-points, bands at 13 k-points, cell with vacuum): 2.0 to 5.6 min each on 16 vCPUs, summing to 12 min.", "Together these used 17 vCPU-hours.", "These runs were for 6 cuts of its faces together."]}}